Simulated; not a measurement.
{"formula": "Cs2LiMoF6", "space_group": "Fm-3m", "property": "effective masses", "method": {"name": "r²SCAN+U without spin–orbit coupling or phonons, as the bare bands' conductivity masses, averaged over each edge's carriers at 300 K", "program": "The DFT code and BoltzTraP2 26.3.1"}, "notes": ["The distance to the next band is the least at one k-point, among the states within 0.1 eV of the edge.", "The masses are averaged over magnetic domains.", "The moments are held in their order, which a real crystal may have lost at 300 K. Another order, even of nearly the same energy, can halve or double a heavy mass.", "These masses can depend strongly on the U, and with the same U two codes differed by a quarter in one of our tests. Real carriers in such a crystal may hop as small polarons, which are left out.", "The remaining notes are on the crystal's structure and ground state.", "The gap in r²SCAN+U may be too narrow, but a U on Mo or W can also open a gap in a crystal that is really a metal.", "r²SCAN+U can choose the wrong magnetic order, or give one to a crystal that really has none."], "caution": "Some of these results are doubtful; see the notes after them.", "values": {"electron_mass_mₑ": 22, "electron_density_of_states_mass_mₑ": 22, "effective_density_of_conduction_states_at_300_K_per_cm3": 2.6e+21, "distance_to_the_next_conduction_band_of_its_spin_eV": 0.0, "hole_mass_mₑ": 18, "hole_density_of_states_mass_mₑ": 13, "effective_density_of_valence_states_at_300_K_per_cm3": 1.2e+21, "distance_to_the_next_valence_band_of_its_spin_eV": 0.0}, "structure": {"cell": {"a": 8.653}, "sites": [["Cs", "8c", 0.25, 0.25, 0.25], ["Li", "4a", 0, 0, 0], ["Mo", "4b", 0.5, 0.5, 0.5], ["F", "24e", 0.2588, 0, 0]], "relaxed_in": "r²SCAN+U (U = 2.7 eV on Mo)", "starting_structure": "a calculated one from the Alexandria database"}, "ground_state": {"method": "r²SCAN+U", "program": "dft", "energy_above_hull_meV_per_atom": 3, "magnetic_order": "antiferromagnetic", "kind_of_order_is_decided_in_this_method": false}, "notes_on_the_results": {"notes": ["The magnetic cell is twice as large as the crystal's primitive cell. That folds the bands, so the next band can be the same one, brought from another wavevector.", "The interpolation failed our checks on a uniform k-mesh of 150 points, so these masses are from one of 490, with any finer points near the band edges.", "The remaining notes are on the crystal's structure and ground state.", "The magnetic order is undecided, since the lowest states are too close to rank with confidence."], "on_the_method": {"known_error": "We have no test on magnets or on bands as narrow as its electrons' and holes', whose masses depend strongly on the functional and the U, and whose real carriers often hop as small polarons."}}, "run_times": {"this_property": ["r²SCAN+U single point with band energies, 12 runs (20 atoms, 108 k-points, spin-polarised): from 9 s (bands at 10 k-points) to 1.7 min (bands at 320 k-points) on 16 vCPUs, summing to 7.0 min.", "BoltzTraP2, band interpolation and Boltzmann transport, 2 runs (20 atoms, 16 bands): 6 s (101 irreducible k-points) and 8 s (394 irreducible k-points) on 4 vCPUs (AMD EPYC).", "Together these used 1.9 vCPU-hours."]}}